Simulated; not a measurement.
{"series": "A free film of monoclinic (P2₁/c) HfO2 with (111) faces, 5 layers of cations thick, at its crystal's own lattice, with n × (HF taken up) on each face of the cell", "what_changes": "the number n", "about": "These values are gathered from the members' own records, and the series may have further members that aren't given here. A pair of members is compared in the methods that have both. The methods disagree on it if two put it in opposite orders, each by more than any stated margin, and it's otherwise too close to tell if one is within that margin. Signs are counted likewise. A percentage is null where the mean size is within the margin. Agreement between methods doesn't show that they're right.", "quantities": [{"quantity": "the mean surface energy of its two faces, against free HF at 0 K, in J/m²", "methods_and_checks": ["Single points, in VASP unless another code is named, on r²SCAN+rVV10 structures that the learned potential PET-MAD searched, at 0 K with static nuclei. One-shot HSE06 is HSE06's energy and levels on r²SCAN+rVV10's orbitals, without self-consistency. It hasn't been checked against measurements. A search with twice the effort, from another seed, found a lower form, by over 0.02 J/m², in 3 of 34 films with an ending or moved ions that keep their phase. The largest gain was 0.09 J/m², or 8% of their mean surface energy. The records give the forms so found, but a film with no such start may have missed as much."], "members": [{"member": "n = 1", "r²SCAN+rVV10": 0.933, "r²SCAN": 0.725, "PBEsol": 0.684, "LDA": 0.808, "one-shot HSE06": 0.651}, {"member": "n = 4", "r²SCAN+rVV10": -0.838, "r²SCAN": -0.916, "PBEsol": -0.831, "LDA": -1.094, "one-shot HSE06": -0.777}], "agreement": {"margin": 0.02, "all methods": {"on_each_member's_sign": {"agree": 2, "disagree": 0}, "on_each_pair's_order": {"agree": 1, "disagree": 0}}, "r²SCAN against r²SCAN+rVV10": {"on_each_member's_sign": {"agree": 2, "disagree": 0}, "on_each_pair's_order": {"agree": 1, "disagree": 0}, "mean_difference": -0.143, "mean_absolute_difference_as_percent_of_the_mean_size": 16.1, "mean_absolute_difference_in_changes_between_members_as_percent_of_their_mean_size": 7.3}, "PBEsol against r²SCAN+rVV10": {"on_each_member's_sign": {"agree": 2, "disagree": 0}, "on_each_pair's_order": {"agree": 1, "disagree": 0}, "mean_difference": -0.121, "mean_absolute_difference_as_percent_of_the_mean_size": 14.5, "mean_absolute_difference_in_changes_between_members_as_percent_of_their_mean_size": 14.5}, "LDA against r²SCAN+rVV10": {"on_each_member's_sign": {"agree": 2, "disagree": 0}, "on_each_pair's_order": {"agree": 1, "disagree": 0}, "mean_difference": -0.191, "mean_absolute_difference_as_percent_of_the_mean_size": 21.5, "mean_absolute_difference_in_changes_between_members_as_percent_of_their_mean_size": 7.4}, "one-shot HSE06 against r²SCAN+rVV10": {"on_each_member's_sign": {"agree": 2, "disagree": 0}, "on_each_pair's_order": {"agree": 1, "disagree": 0}, "mean_difference": -0.111, "mean_absolute_difference_as_percent_of_the_mean_size": 19.4, "mean_absolute_difference_in_changes_between_members_as_percent_of_their_mean_size": 19.4}}}, {"quantity": "the film's energy over the compound's usual crystal, against free HF at 0 K, in meV per cation", "methods_and_checks": ["Single points, in VASP unless another code is named, on r²SCAN+rVV10 structures that the learned potential PET-MAD searched, at 0 K with static nuclei. One-shot HSE06 is HSE06's energy and levels on r²SCAN+rVV10's orbitals, without self-consistency. It hasn't been checked against measurements. A search with twice the effort, from another seed, found a lower form, by over 0.02 J/m², in 3 of 34 films with an ending or moved ions that keep their phase. The largest gain was 0.09 J/m², or 8% of their mean surface energy. The records give the forms so found, but a film with no such start may have missed as much."], "members": [{"member": "n = 1", "r²SCAN+rVV10": 282.9, "r²SCAN": 220.0, "PBEsol": 207.4, "LDA": 245.1, "one-shot HSE06": 197.5}, {"member": "n = 4", "r²SCAN+rVV10": -254.0, "r²SCAN": -277.9, "PBEsol": -252.1, "LDA": -331.9, "one-shot HSE06": -235.5}], "agreement": {"margin": 3.0, "all methods": {"on_each_member's_sign": {"agree": 2, "disagree": 0}, "on_each_pair's_order": {"agree": 1, "disagree": 0}}, "r²SCAN against r²SCAN+rVV10": {"on_each_member's_sign": {"agree": 2, "disagree": 0}, "on_each_pair's_order": {"agree": 1, "disagree": 0}, "mean_difference": -43.4, "mean_absolute_difference_as_percent_of_the_mean_size": 16.2, "mean_absolute_difference_in_changes_between_members_as_percent_of_their_mean_size": 7.3}, "PBEsol against r²SCAN+rVV10": {"on_each_member's_sign": {"agree": 2, "disagree": 0}, "on_each_pair's_order": {"agree": 1, "disagree": 0}, "mean_difference": -36.8, "mean_absolute_difference_as_percent_of_the_mean_size": 14.4, "mean_absolute_difference_in_changes_between_members_as_percent_of_their_mean_size": 14.4}, "LDA against r²SCAN+rVV10": {"on_each_member's_sign": {"agree": 2, "disagree": 0}, "on_each_pair's_order": {"agree": 1, "disagree": 0}, "mean_difference": -57.8, "mean_absolute_difference_as_percent_of_the_mean_size": 21.5, "mean_absolute_difference_in_changes_between_members_as_percent_of_their_mean_size": 7.5}, "one-shot HSE06 against r²SCAN+rVV10": {"on_each_member's_sign": {"agree": 2, "disagree": 0}, "on_each_pair's_order": {"agree": 1, "disagree": 0}, "mean_difference": -33.4, "mean_absolute_difference_as_percent_of_the_mean_size": 19.4, "mean_absolute_difference_in_changes_between_members_as_percent_of_their_mean_size": 19.4}}}, {"quantity": "the film's gap, in eV", "methods_and_checks": ["Single points, in VASP unless another code is named, on r²SCAN+rVV10 structures that the learned potential PET-MAD searched, at 0 K with static nuclei. One-shot HSE06 is HSE06's energy and levels on r²SCAN+rVV10's orbitals, without self-consistency. The crystals' ionisation energies in HSE06, one-shot or self-consistent, against 9 from photoemission on oxides and GaN: 7% off on average (our mark is 10%), and 3 are too large in size; the changes between them are 71% off (mark 50%), and 24 of 27 go the right way. This missed our marks. A search with twice the effort, from another seed, found a lower form, by over 0.02 J/m², in 3 of 34 films with an ending or moved ions that keep their phase. The largest gain was 0.09 J/m², or 8% of their mean surface energy. The records give the forms so found, but a film with no such start may have missed as much. With hydrogen on the faces, the levels depend on which of several nearly tied arrangements is lowest. In 33 of our first 94 watered films with several forms, those within 0.1 eV of each other differed by over 0.5 eV in the vacuum's step, and by up to 1.9 eV, or 30% of an ionisation energy. One-shot gaps are wider than self-consistent ones by 10% in TiO2, 32% in CeO2, and within 5% of them in our other compounds that had both."], "members": [{"member": "n = 1", "r²SCAN+rVV10": 4.67, "one-shot HSE06": 5.87}, {"member": "n = 4", "r²SCAN+rVV10": 4.67, "one-shot HSE06": 5.88}], "agreement": {"margin": 0.05, "one-shot HSE06 against r²SCAN+rVV10": {"on_each_member's_sign": {"agree": 2, "disagree": 0}, "on_each_pair's_order": {"agree": 0, "disagree": 0, "too_close_to_tell": 1}, "mean_difference": 1.21, "mean_absolute_difference_as_percent_of_the_mean_size": 25.8, "mean_absolute_difference_in_changes_between_members_as_percent_of_their_mean_size": null}}}, {"quantity": "the crystal's ionisation energy through the film's faces, as their mean, in eV", "methods_and_checks": ["Single points, in VASP unless another code is named, on r²SCAN+rVV10 structures that the learned potential PET-MAD searched, at 0 K with static nuclei. One-shot HSE06 is HSE06's energy and levels on r²SCAN+rVV10's orbitals, without self-consistency. The crystals' ionisation energies in HSE06, one-shot or self-consistent, against 9 from photoemission on oxides and GaN: 7% off on average (our mark is 10%), and 3 are too large in size; the changes between them are 71% off (mark 50%), and 24 of 27 go the right way. This missed our marks. A search with twice the effort, from another seed, found a lower form, by over 0.02 J/m², in 3 of 34 films with an ending or moved ions that keep their phase. The largest gain was 0.09 J/m², or 8% of their mean surface energy. The records give the forms so found, but a film with no such start may have missed as much. With hydrogen on the faces, the levels depend on which of several nearly tied arrangements is lowest. In 33 of our first 94 watered films with several forms, those within 0.1 eV of each other differed by over 0.5 eV in the vacuum's step, and by up to 1.9 eV, or 30% of an ionisation energy. One-shot gaps are wider than self-consistent ones by 10% in TiO2, 32% in CeO2, and within 5% of them in our other compounds that had both."], "members": [{"member": "n = 1", "r²SCAN+rVV10": 7.73, "one-shot HSE06": 8.47}, {"member": "n = 4", "r²SCAN+rVV10": 7.84, "one-shot HSE06": 8.58}], "agreement": {"margin": 0.05, "one-shot HSE06 against r²SCAN+rVV10": {"on_each_member's_sign": {"agree": 2, "disagree": 0}, "on_each_pair's_order": {"agree": 1, "disagree": 0}, "mean_difference": 0.74, "mean_absolute_difference_as_percent_of_the_mean_size": 9.5, "mean_absolute_difference_in_changes_between_members_as_percent_of_their_mean_size": 0.0}}}, {"quantity": "the energy of the change from the bare film, against free HF at 0 K, in eV for each (HF taken up)", "methods_and_checks": ["Single points, in VASP unless another code is named, on r²SCAN+rVV10 structures that the learned potential PET-MAD searched, at 0 K with static nuclei. One-shot HSE06 is HSE06's energy and levels on r²SCAN+rVV10's orbitals, without self-consistency. It hasn't been checked against measurements. A search with twice the effort, from another seed, found a lower form, by over 0.02 J/m², in 3 of 34 films with an ending or moved ions that keep their phase. The largest gain was 0.09 J/m², or 8% of their mean surface energy. The records give the forms so found, but a film with no such start may have missed as much."], "members": [{"member": "n = 1", "r²SCAN+rVV10": -2.417, "r²SCAN": -2.311, "PBEsol": -2.176, "LDA": -2.535, "one-shot HSE06": -2.122}, {"member": "n = 4", "r²SCAN+rVV10": -1.947, "r²SCAN": -1.822, "PBEsol": -1.693, "LDA": -2.076, "one-shot HSE06": -1.613}], "agreement": {"margin": 0.03, "all methods": {"on_each_member's_sign": {"agree": 2, "disagree": 0}, "on_each_pair's_order": {"agree": 1, "disagree": 0}}, "r²SCAN against r²SCAN+rVV10": {"on_each_member's_sign": {"agree": 2, "disagree": 0}, "on_each_pair's_order": {"agree": 1, "disagree": 0}, "mean_difference": 0.115, "mean_absolute_difference_as_percent_of_the_mean_size": 5.3, "mean_absolute_difference_in_changes_between_members_as_percent_of_their_mean_size": 4.0}, "PBEsol against r²SCAN+rVV10": {"on_each_member's_sign": {"agree": 2, "disagree": 0}, "on_each_pair's_order": {"agree": 1, "disagree": 0}, "mean_difference": 0.247, "mean_absolute_difference_as_percent_of_the_mean_size": 11.3, "mean_absolute_difference_in_changes_between_members_as_percent_of_their_mean_size": 2.8}, "LDA against r²SCAN+rVV10": {"on_each_member's_sign": {"agree": 2, "disagree": 0}, "on_each_pair's_order": {"agree": 1, "disagree": 0}, "mean_difference": -0.124, "mean_absolute_difference_as_percent_of_the_mean_size": 5.7, "mean_absolute_difference_in_changes_between_members_as_percent_of_their_mean_size": 2.3}, "one-shot HSE06 against r²SCAN+rVV10": {"on_each_member's_sign": {"agree": 2, "disagree": 0}, "on_each_pair's_order": {"agree": 1, "disagree": 0}, "mean_difference": 0.315, "mean_absolute_difference_as_percent_of_the_mean_size": 14.4, "mean_absolute_difference_in_changes_between_members_as_percent_of_their_mean_size": 8.3}}}, {"quantity": "the mean surface stress, in N/m", "methods_and_checks": ["Single points, in VASP unless another code is named, on r²SCAN+rVV10 structures that the learned potential PET-MAD searched, at 0 K with static nuclei. One-shot HSE06 is HSE06's energy and levels on r²SCAN+rVV10's orbitals, without self-consistency. It hasn't been checked against measurements. A search with twice the effort, from another seed, found a lower form, by over 0.02 J/m², in 3 of 34 films with an ending or moved ions that keep their phase. The largest gain was 0.09 J/m², or 8% of their mean surface energy. The records give the forms so found, but a film with no such start may have missed as much."], "members": [{"member": "n = 1", "r²SCAN+rVV10": 2.91}, {"member": "n = 4", "r²SCAN+rVV10": -0.86}]}]}